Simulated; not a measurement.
{"material": "amorphous SiO₂/largely crystalline HfO₂ with an oxide layer of 50% Al and 50% Mg", "family": "dipole layers between amorphous silica and largely crystalline hafnia", "design": {"dopant": "Al", "codopant": "Mg", "share": 50}, "added_cations_1e14_per_cm2": {"Al": 3.63, "Mg": 3.63}, "method": "Learned potentials made this structure. NEP89 quenched the two films, and PET-MAD relaxed them, and then, with every mass set to 25 u, melted the middle of the stack at 5000 K, held it at 3200 K for 4.5 ps, cooled it to 1400 K in 9 ps and then to 100 K, and relaxed it. r²SCAN at 500 eV (PAW, Γ point, dipole correction) then relaxed it for up to 12 steps, towards 0.12 eV/Å. Atoms tagged 0 stayed where the potentials put them, and those tagged 2 moved as one body. The undoped stacks' and crystalline oxides' values were calculated beforehand in the DFT code, with the same PAW files. A threshold shift is the vacuum step of a blank, which is the same stack with a layer of HfO₂, less this stack's.", "check_against_measurements": "This method missed its check: for six elements, differences between mean shifts were 0.32 V off, where 0.25 was allowed and predicting no change gives 0.44. That supports a large change's direction, and not its size. The other quantities are unchecked. Measured with Al alone, in other stacks: +40 mV for each 10¹⁴/cm² (Suarez-Segovia et al., IEEE Electron Device Letters), and +0.12 V for 0.56 nm of its oxide (Zheng et al., IEEE Transactions on Electron Devices, 2022).", "limits": "There is no silicon channel, gate metal or fixed charge, and the layer was put at the interface by hand. The potentials have no explicit long-range electrostatics. PET-MAD's energies favour large dipoles more than r²SCAN's do, so it probably exaggerates differences between layers. The slab's free faces can set its gap. The melt's height is fixed by an assumed volume for each oxide, which the added thickness mostly repeats.", "note": "This is one small glass. Its step scatters from glass to glass by 0.6 to 1.2 V, depending on the layer, so only the mean of many is a prediction. A state's shares are as the DFT code divides it among the atoms, and another division would give other shares.", "zero_of_the_shifts": "The blank only adds HfO₂ to HfO₂, which should shift nothing, yet its vacuum step lies 0.26 ± 0.05 V from that of the stack with no layer, for an unknown cause. So the zero of these shifts is unsure by about that much, and those from the blank were mostly more negative than the measured ones.", "threshold_shift_of_all_cells_V": {"mean": -0.264, "standard_error": 0.083, "cells": 128, "mean_from_the_stack_with_no_layer": 0.0}, "r2SCAN": {"vacuum_step_hafnia_less_silica_eV": -0.664, "slab_gap_eV": 4.205, "highest_filled_state_shares": {"O": 0.94, "Si": 0.01, "Hf": 0.03, "Al": 0.0, "Mg": 0.02}, "lowest_empty_state_shares": {"O": 0.6, "Si": 0.37, "Hf": 0.01, "Al": 0.02, "Mg": 0.01}, "threshold_shift_V": -0.566, "largest_force_left_eV_per_angstrom": 1.063, "dopants": {"Al": {"effective_coordination_number": 3.99, "oxygen_bond_angstrom": 1.791, "share_of_its_oxygens_on_Si": 0.36, "share_of_its_oxygens_on_Hf": 0.64}, "Mg": {"effective_coordination_number": 3.95, "oxygen_bond_angstrom": 2.02, "share_of_its_oxygens_on_Si": 0.5, "share_of_its_oxygens_on_Hf": 0.64}}, "Si_O_Si_bridges": 41, "oxygens_on_one_Si": 13, "O_O_bonds": 0}, "structure_from_the_learned_potentials": {"cell_angstrom": [10.5, 10.5, 28.0], "elements": "O Si O O Si Si O O O O O Si O Si O Si O O Si O O O O Si Si O Si O Si O Si O O O Si Si O O Si O O O Si O Si O Si Si Si O O O Si Si O O O Si O O O O O O O Si O O O O O O O O O Hf Hf O O O O O O O O Hf O O O O O O O Hf O O O O O O Hf Hf O O O O Hf O Hf Hf O O O Hf Hf O O O O Hf O O O Hf O Hf O O O Hf Hf Hf O Hf O Hf O Hf Hf Hf Hf O O Hf Al O O Al Mg O O Mg Al O Mg Mg Al O O O O O", "tags": "100000110010011000101101101111001010101110010001001100001110001000001010212211122222122112221212211112211111122111121221112122222222221111221111111111111111111111", "positions_angstrom": [[8.338, 9.352, 9.477], [5.124, 1.172, 6.063], [5.323, 3.706, 8.401], [8.865, 1.651, 5.766], [7.66, 2.62, 6.285], [10.136, 1.412, 6.736], [8.67, 0.699, 12.547], [3.871, 2.486, 11.383], [8.237, 4.099, 6.033], [4.528, 6.225, 8.407], [4.904, 8.644, 14.782], [8.641, 9.618, 7.893], [7.549, 8.554, 5.042], [6.471, 1.23, 14.102], [1.733, 4.088, 11.811], [0.167, 6.698, 8.427], [8.772, 8.165, 7.191], [3.753, 8.69, 8.868], [2.508, 9.623, 8.98], [9.89, 0.076, 7.615], [9.897, 1.527, 10.265], [5.911, 1.269, 12.59], [0.75, 8.021, 7.631], [9.704, 7.078, 11.289], [4.914, 7.037, 15.258], [2.434, 0.303, 7.927], [7.366, 8.429, 10.505], [8.179, 7.02, 10.801], [2.696, 3.352, 10.717], [3.305, 4.511, 9.794], [5.025, 7.752, 8.452], [9.002, 6.321, 5.223], [6.112, 1.944, 10.149], [10.246, 2.674, 7.765], [9.924, 1.42, 11.906], [6.013, 2.256, 8.598], [10.066, 8.451, 12.031], [3.163, 4.462, 7.004], [0.133, 2.676, 9.378], [10.218, 4.087, 10.086], [6.913, 8.956, 11.912], [3.552, 1.296, 5.683], [1.809, 5.321, 6.702], [2.555, 8.848, 15.9], [9.44, 5.14, 6.251], [1.423, 5.681, 8.255], [2.34, 0.419, 6.317], [0.121, 4.268, 11.675], [8.935, 7.883, 5.583], [7.305, 10.165, 7.169], [1.614, 9.631, 10.216], [9.983, 2.996, 12.491], [4.047, 4.688, 8.396], [1.264, 8.144, 6.082], [5.156, 1.198, 7.701], [0.493, 4.634, 5.981], [6.11, 8.01, 9.562], [5.534, 2.498, 11.602], [0.642, 0.458, 12.453], [9.471, 5.82, 7.729], [0.996, 1.225, 5.912], [10.416, 8.448, 5.178], [10.103, 5.728, 12.13], [2.024, 6.709, 5.835], [6.22, 2.295, 5.573], [6.49, 9.203, 6.12], [7.465, 2.416, 7.889], [5.609, 8.139, 6.976], [0.099, 7.108, 9.938], [2.268, 9.375, 5.795], [1.731, 2.472, 9.699], [5.518, 10.246, 5.386], [4.306, 5.108, 22.908], [5.39, 7.163, 16.89], [6.791, 10.357, 21.141], [8.266, 3.357, 22.528], [9.394, 6.494, 15.651], [3.08, 8.269, 18.724], [8.821, 5.692, 17.475], [1.541, 3.354, 21.142], [4.308, 8.606, 22.905], [6.788, 3.358, 21.145], [9.513, 3.366, 20.94], [4.309, 1.607, 22.905], [0.403, 7.265, 17.234], [5.676, 5.108, 21.435], [4.266, 10.359, 20.948], [6.077, 3.873, 12.163], [5.443, 5.091, 19.354], [1.541, 6.854, 21.144], [1.866, 1.602, 22.955], [9.561, 1.609, 22.894], [7.707, 2.948, 18.305], [0.427, 5.104, 21.427], [6.026, 6.41, 14.288], [7.12, 8.608, 22.956], [1.865, 5.102, 22.957], [2.363, 0.183, 18.362], [5.057, 10.018, 17.098], [5.31, 1.5, 19.267], [4.152, 10.134, 18.9], [0.43, 8.603, 21.425], [4.262, 6.859, 20.95], [3.315, 5.288, 17.934], [5.607, 8.561, 19.231], [0.802, 5.907, 15.049], [9.326, 10.192, 14.173], [7.266, 10.331, 14.514], [4.457, 6.75, 18.722], [0.431, 1.603, 21.424], [7.121, 1.606, 22.955], [2.846, 0.822, 15.953], [7.896, 8.045, 15.762], [9.332, 10.341, 18.789], [4.118, 3.538, 18.736], [1.866, 8.605, 22.956], [9.962, 1.212, 15.055], [6.79, 6.857, 21.146], [1.543, 10.355, 21.139], [1.733, 7.63, 14.509], [8.621, 4.972, 14.697], [10.372, 3.167, 16.874], [9.559, 5.11, 22.901], [1.378, 1.756, 17.098], [9.561, 8.606, 22.896], [8.267, 6.855, 22.529], [4.261, 3.362, 20.95], [9.514, 6.858, 20.94], [7.119, 5.107, 22.958], [3.011, 3.353, 22.534], [8.267, 10.356, 22.526], [5.678, 1.606, 21.434], [9.517, 10.358, 20.94], [3.013, 10.353, 22.531], [0.222, 8.739, 19.343], [9.517, 3.515, 18.63], [2.593, 3.245, 15.874], [9.708, 6.87, 18.791], [3.013, 6.853, 22.534], [5.679, 8.608, 21.433], [6.826, 8.804, 17.258], [0.112, 5.126, 19.354], [8.312, 8.443, 18.563], [1.486, 8.938, 17.629], [1.085, 9.357, 11.873], [10.366, 8.422, 14.732], [3.432, 6.394, 15.164], [6.501, 1.78, 17.914], [6.568, 8.484, 13.712], [10.319, 1.659, 19.174], [5.108, 2.69, 17.085], [9.153, 3.032, 15.078], [3.961, 2.193, 15.784], [2.199, 8.436, 12.814], [6.876, 4.593, 13.782], [2.264, 5.093, 16.165], [4.022, 9.999, 15.602], [7.199, 2.579, 14.624], [7.528, 0.274, 17.785], [2.39, 2.723, 18.514], [5.001, 1.039, 14.899], [0.075, 10.382, 17.251]]}, "structure_after_r2SCAN": {"cell_angstrom": [10.5, 10.5, 28.0], "elements": "O Si O O Si Si O O O O O Si O Si O Si O O Si O O O O Si Si O Si O Si O Si O O O Si Si O O Si O O O Si O Si O Si Si Si O O O Si Si O O O Si O O O O O O O Si O O O O O O O O O Hf Hf O O O O O O O O Hf O O O O O O O Hf O O O O O O Hf Hf O O O O Hf O Hf Hf O O O Hf Hf O O O O Hf O O O Hf O Hf O O O Hf Hf Hf O Hf O Hf O Hf Hf Hf Hf O O Hf Al O O Al Mg O O Mg Al O Mg Mg Al O O O O O", "tags": "100000110010011000101101101111001010101110010001001100001110001000001010212211122222122112221212211112211111122111121221112122222222221111221111111111111111111111", "positions_angstrom": [[8.323, 9.376, 9.493], [5.124, 1.172, 6.063], [5.323, 3.706, 8.401], [8.865, 1.651, 5.766], [7.66, 2.62, 6.285], [10.136, 1.412, 6.736], [8.469, 0.628, 12.524], [3.628, 2.307, 11.182], [8.237, 4.099, 6.033], [4.528, 6.225, 8.407], [4.162, 8.626, 14.777], [8.641, 9.618, 7.893], [7.549, 8.554, 5.042], [5.715, 1.348, 14.125], [1.582, 3.995, 11.759], [0.167, 6.698, 8.427], [8.772, 8.165, 7.191], [3.753, 8.69, 8.868], [2.581, 9.695, 9.04], [9.89, 0.076, 7.615], [9.586, 1.629, 10.231], [5.544, 1.242, 12.522], [0.75, 8.021, 7.631], [9.752, 7.139, 11.282], [4.001, 6.979, 15.075], [2.434, 0.303, 7.927], [7.335, 8.477, 10.544], [8.221, 7.117, 10.842], [2.511, 3.299, 10.612], [3.222, 4.454, 9.745], [5.025, 7.752, 8.452], [9.002, 6.321, 5.223], [6.021, 1.869, 10.13], [10.246, 2.674, 7.765], [9.69, 1.499, 11.886], [6.013, 2.256, 8.598], [10.272, 8.426, 12.11], [3.163, 4.462, 7.004], [-0.056, 2.711, 9.381], [10.102, 4.165, 10.054], [6.767, 8.889, 11.976], [3.552, 1.296, 5.683], [1.809, 5.321, 6.702], [1.509, 8.688, 15.822], [9.44, 5.14, 6.251], [1.423, 5.681, 8.255], [2.34, 0.419, 6.317], [-0.025, 4.289, 11.653], [8.935, 7.883, 5.583], [7.305, 10.165, 7.169], [1.713, 9.701, 10.284], [9.664, 3.098, 12.424], [4.047, 4.688, 8.396], [1.264, 8.144, 6.082], [5.156, 1.198, 7.701], [0.493, 4.634, 5.981], [6.127, 8.002, 9.555], [5.25, 2.438, 11.487], [0.606, 0.793, 12.283], [9.471, 5.82, 7.729], [0.996, 1.225, 5.912], [10.416, 8.448, 5.178], [10.162, 5.805, 12.139], [2.024, 6.709, 5.835], [6.22, 2.295, 5.573], [6.49, 9.203, 6.12], [7.465, 2.416, 7.889], [5.609, 8.139, 6.976], [0.107, 7.145, 9.916], [2.268, 9.375, 5.795], [1.532, 2.458, 9.619], [5.518, 10.246, 5.386], [2.972, 5.072, 22.73], [4.299, 7.074, 16.753], [5.457, 10.32, 20.962], [6.932, 3.321, 22.349], [8.389, 6.634, 15.493], [1.802, 8.287, 18.588], [7.488, 5.885, 17.165], [0.207, 3.318, 20.964], [2.974, 8.57, 22.727], [5.454, 3.322, 20.967], [8.179, 3.329, 20.762], [2.975, 1.571, 22.727], [-0.82, 7.21, 17.127], [4.342, 5.072, 21.257], [2.932, 10.323, 20.77], [5.65, 3.888, 11.966], [4.16, 5.094, 19.189], [0.207, 6.818, 20.966], [0.532, 1.566, 22.777], [8.227, 1.573, 22.716], [6.541, 2.892, 18.153], [-0.907, 5.068, 21.249], [5.13, 6.309, 14.176], [5.786, 8.572, 22.778], [0.531, 5.065, 22.779], [1.151, 0.187, 17.921], [3.821, 10.033, 16.901], [4.054, 1.486, 19.077], [2.881, 10.127, 18.685], [-0.904, 8.567, 21.246], [2.928, 6.823, 20.771], [2.124, 5.297, 17.667], [4.329, 8.566, 19.021], [-0.136, 6.015, 14.946], [8.536, 10.356, 14.381], [6.573, 10.51, 14.566], [3.207, 6.754, 18.531], [-0.903, 1.567, 21.246], [5.787, 1.57, 22.777], [1.836, 0.751, 15.489], [6.842, 8.14, 15.562], [8.078, 10.268, 18.601], [2.884, 3.509, 18.531], [0.532, 8.569, 22.777], [9.442, 1.455, 14.954], [5.456, 6.82, 20.967], [0.209, 10.318, 20.96], [0.817, 7.674, 14.26], [7.85, 5.097, 14.427], [9.296, 3.206, 16.781], [8.225, 5.073, 22.723], [0.322, 1.755, 16.63], [8.227, 8.569, 22.718], [6.933, 6.819, 22.35], [2.927, 3.326, 20.772], [8.179, 6.822, 20.761], [5.785, 5.07, 22.78], [1.677, 3.317, 22.356], [6.933, 10.319, 22.347], [4.344, 1.57, 21.255], [8.182, 10.321, 20.761], [1.679, 10.317, 22.353], [-1.05, 8.734, 19.144], [8.368, 3.349, 18.528], [1.551, 3.188, 15.588], [8.38, 6.839, 18.601], [1.679, 6.817, 22.356], [4.345, 8.571, 21.255], [5.58, 8.803, 17.052], [-1.251, 5.075, 19.173], [7.016, 8.442, 18.418], [0.244, 8.895, 17.438], [1.094, 9.673, 11.953], [9.457, 8.523, 14.665], [2.495, 6.415, 14.819], [5.29, 1.766, 17.758], [5.915, 8.513, 13.727], [9.07, 1.54, 19.079], [3.949, 2.69, 16.907], [8.378, 3.257, 14.987], [2.951, 2.128, 15.508], [2.074, 8.959, 13.199], [6.108, 4.648, 13.673], [1.308, 5.098, 15.852], [2.897, 9.842, 15.317], [6.442, 2.701, 14.621], [6.28, 0.257, 17.614], [1.189, 2.725, 18.245], [4.178, 1.153, 14.7], [-1.244, 10.291, 16.979]]}, "run_times": ["melt and quench of 2 cells with the learned potential PET-MAD, 64 runs (162 atoms): 2,383 to 5,736 s each on 4 vCPUs (AMD EPYC, Intel Xeon).", "r²SCAN relaxation, 128 runs (162 atoms): 90 to 1,083 s each on 16 vCPUs (AMD EPYC, Intel Xeon).", "HSE06 single point, 4 runs (162 atoms): 473 to 665 s each on 16 vCPUs (AMD EPYC, Intel Xeon)."]}